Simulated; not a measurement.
{"formula": "Rb3AsF6", "space_group": "R3", "property": "electric field gradients and quadrupole couplings", "method": {"name": "r²SCAN", "program": "dft", "known_error": "In our tests on 74 crystals, 83 quadrupole couplings of various elements lay typically 10% from the measured ones, and within 25% four times in five, though small ones can be far off."}, "notes": ["The gradients are for atoms at rest. Vzz is the tensor's principal value of largest size. A coupling is the size of eQVzz/h, for the isotope's tabulated quadrupole moment Q (Stone, IAEA, INDC(NDS)-0833, 2021). A site's number counts its element's sites in the structure's order.", "The remaining notes are on the crystal's structure and ground state.", "The gap of a halide in r²SCAN is typically 25 to 35% too narrow, by our tests."], "caution": "The crystal's structure or ground state is in some doubt; see the notes after the results.", "structure": {"cell": {"a": 6.717, "c": 15.075}, "sites": [["Rb", "3a", 0, 0, 0], ["Rb", "3a", 0, 0, 0.2464], ["Rb", "3a", 0, 0, 0.4931], ["As", "3a", 0, 0, 0.7536], ["F", "9b", 0.0476, 0.8086, 0.8311], ["F", "9b", 0.0638, 0.3277, 0.3627]], "relaxed_in": "r²SCAN", "starting_structure": "a calculated one from the Open Quantum Materials Database"}, "values": {"sites": {"Rb1": {"Vzz_1e21_V_per_m2": 4.85, "asymmetry": 0.0, "isotope": "87Rb", "quadrupole_coupling_size_MHz": 15.7, "highest_NQR_line_MHz": 7.83}, "Rb2": {"Vzz_1e21_V_per_m2": 0.8, "asymmetry": 0.0, "isotope": "87Rb", "quadrupole_coupling_size_MHz": 2.6, "highest_NQR_line_MHz": 1.3}, "Rb3": {"Vzz_1e21_V_per_m2": 0.56, "asymmetry": 0.0, "isotope": "87Rb", "quadrupole_coupling_size_MHz": 1.79, "highest_NQR_line_MHz": 0.897}, "As": {"Vzz_1e21_V_per_m2": -13.4, "asymmetry": 0.0, "Vzz_axis": "along c", "isotope": "75As", "quadrupole_coupling_size_MHz": 101, "highest_NQR_line_MHz": 50.4}, "F1": {"Vzz_1e21_V_per_m2": 13.0, "asymmetry": 0.05}, "F2": {"Vzz_1e21_V_per_m2": 3.79, "asymmetry": 0.14}}}, "ground_state": {"method": "r²SCAN", "program": "dft", "energy_above_hull_meV_per_atom": 61, "magnetic_order": "none"}, "notes_on_the_results": {"notes": ["By Löwdin's projections, As's p orbital along the axis of Vzz holds 0.65 electrons, and the two across it 0.51 each on average. These counts move charge from anions to cations, so they compare only between sites with like neighbours, and to about 0.03 electron. In our tests an imbalance of under 0.2 electron followed the gradient poorly.", "The remaining notes are on the crystal's structure and ground state.", "Learned potentials relaxed some other structures of this formula and put them higher, and DFT didn't calculate them, so one may still be lower."]}, "run_times": {"this_property": ["r²SCAN single point with electric field gradients (10 atoms, 6×6×6 k-mesh): 20 s on 4 vCPUs (Intel Xeon).", "r²SCAN single point (10 atoms, 6×6×6 k-mesh): 23 s on 4 vCPUs (Intel Xeon).", "Together these used 2.9 vCPU-minutes."]}}